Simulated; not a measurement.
{"formula": "CuRhVS4", "space_group": "Imma", "property": "electric field gradients and quadrupole couplings", "method": {"name": "r²SCAN", "program": "dft", "known_error": "In our tests on 74 crystals, none a known magnet or with a U, 83 quadrupole couplings lay typically 10% from the measured ones, but small ones can be far off, and in four salts with nearly degenerate d orbitals Fe's Mössbauer splittings were mostly 1.6 to 3 times too large."}, "notes": ["The gradients are for atoms at rest. Vzz is the tensor's principal value of largest size. A coupling is the size of eQVzz/h, for the isotope's tabulated quadrupole moment Q (Stone, IAEA, INDC(NDS)-0833, 2021). A site's number counts its element's sites in the structure's order.", "The gradients are those of the magnetic state, whose order, uneven filling of the orbitals or slight distortion can give a site a gradient or an asymmetry that the structure's symmetry forbids. Where it makes a site's atoms differ, the largest is given. An NQR line leaves out the hyperfine field of that order, which would split it.", "The remaining notes are on the crystal's structure and ground state.", "Without a U, r²SCAN can turn an insulating sulfide or selenide with moments into a metal, as r²SCAN did GaV₄S₈ in our tests, though most such metals had no gap in HSE06 either.", "r²SCAN can give a metal moments that are too large, or that the real one lacks, and can choose the wrong order."], "caution": "Some of these results are doubtful; see the notes after them.", "structure": {"cell": {"a": 6.714, "b": 7.118, "c": 9.875}, "sites": [["Cu", "4e", 0, 0.25, 0.631], ["Rh", "4a", 0, 0, 0], ["V", "4c", 0.25, 0.25, 0.25], ["S", "8h", 0, 0.0113, 0.2414], ["S", "8i", 0.2353, 0.25, 0.0076]], "relaxed_in": "r²SCAN", "starting_structure": "a calculated one from the Alexandria database"}, "values": {"sites": {"Cu": {"Vzz_1e21_V_per_m2": -0.61, "asymmetry": 0.8, "Vzz_axis": "along a", "isotope": "63Cu", "quadrupole_coupling_size_MHz": 3.26, "highest_NQR_line_MHz": 1.8}, "Rh": {"Vzz_1e21_V_per_m2": -2.98, "asymmetry": 0.27}, "V": {"Vzz_1e21_V_per_m2": -3.38, "asymmetry": 0.52, "isotope": "51V", "quadrupole_coupling_size_MHz": 4.25, "highest_NQR_line_MHz": 0.884}, "S1": {"Vzz_1e21_V_per_m2": 5.02, "asymmetry": 0.02, "isotope": "33S", "quadrupole_coupling_size_MHz": 8.42, "highest_NQR_line_MHz": 4.21}, "S2": {"Vzz_1e21_V_per_m2": -7.04, "asymmetry": 0.12, "isotope": "33S", "quadrupole_coupling_size_MHz": 11.8, "highest_NQR_line_MHz": 5.92}}}, "ground_state": {"method": "r²SCAN", "program": "dft", "energy_above_hull_meV_per_atom": 11, "magnetic_order": "ferromagnetic"}, "notes_on_the_results": {"notes": ["By Löwdin's projections, Cu's d orbitals hold 9.66 electrons, and dxy + dx²−y² − (dxz + dyz)/2 − dz² is −0.01, with z along the axis of Vzz. These counts move charge from anions to cations, so they compare only between sites with like neighbours, and to about 0.03 electron. A positive imbalance makes Vzz more positive, but uneven p orbitals, which aren't counted, often outweigh it.", "At Rh, V, S1 and S2, a coarser mesh of k-points may change the gradient by up to a quarter, or by 0.04 × 10²¹ V/m² where it is small.", "Where the asymmetry is near 1, Vzz's sign and axis say little."]}, "run_times": {"this_property": ["r²SCAN single point with electric field gradients, 2 runs (14 atoms, spin-polarised): 30 s (384 k-points) and 73 s (10×10×10 k-mesh) on 16 vCPUs (AMD EPYC).", "r²SCAN single point (14 atoms, 384 k-points, spin-polarised): 41 s on 16 vCPUs (AMD EPYC).", "Together these used 38 vCPU-minutes."]}}